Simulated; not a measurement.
{"formula": "Na2ThBr6", "space_group": "Pnnm", "property": "Bader charges", "method": {"name": "r²SCAN+rVV10, with Bader's analysis of the density", "program": "our DFT code", "known_error": "In our tests on over 100 crystals, our DFT code's and VASP's mean charges of an element differed by 0.01 e in the median, and by about 0.3 e at most, in perchlorates, where our DFT code's match a calculation with all the electrons."}, "notes": ["A Bader charge is not an oxidation state: in a salt it's usually smaller, and in an alloy it also counts how the atoms share the space.", "Our own script averages the atoms' charges, and gives any maximum of the density on a bond between two like atoms of a non-metal or metalloid to those atoms.", "The values leave out spin–orbit coupling.", "The remaining notes are on the crystal's structure and ground state.", "The gap of a halide in r²SCAN+rVV10 is typically 25 to 35% too narrow, by our tests.", "With spin–orbit coupling a gap in r²SCAN+rVV10 is usually too narrow, so it needn't be nearer the real one than the gap without."], "values": {"mean_charges_e": {"Na": 0.88, "Th": 2.47, "Br": -0.7}, "mean_basin_volumes_Å3": {"Na": 9.5, "Th": 21.2, "Br": 42.1}}, "structure": {"cell": {"a": 6.503, "b": 7.337, "c": 12.426}, "sites": [["Na", "4e", 0, 0, 0.1732], ["Th", "2c", 0, 0.5, 0], ["Br", "4g", 0.2453, 0.1791, 0], ["Br", "8h", 0.2476, 0.6686, 0.1607]], "relaxed_in": "r²SCAN+rVV10", "starting_structure": "a calculated one from the Alexandria database"}, "ground_state": {"method": "r²SCAN+rVV10", "program": "our DFT code", "energy_above_hull_meV_per_atom": 22, "magnetic_order": "none"}, "run_times": {"this_property": ["Our DFT code, r²SCAN+rVV10 single point with Bader charges (18 atoms, 90 k-points): 20 s on 16 vCPUs (Intel Xeon)."]}}